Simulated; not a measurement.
{"formula": "Pr4O4Se3", "space_group": "Amm2", "property": "infrared spectrum", "method": {"name": "r²SCAN, from the harmonic vibrations at Γ and the Born charges", "program": "our DFT code", "known_error": "In our tests of r²SCAN on 200 measured infrared and Raman lines of 41 crystals, half of the frequencies were within 1.6% and nine in ten within 7%, soft ones worst, but no intensity was compared with a measurement; none of those tests used our PAW files with 4f in the core."}, "notes": ["By symmetry, the optical modes are 3A2, seen in Raman spectra alone; and 10A1 + 10B1 + 7B2, seen in both Raman and infrared spectra.", "Only a few kinds of bond are examined in naming a mode's motion, so it may also stretch others.", "The lines are at their harmonic, transverse frequencies. Stability away from Γ wasn't calculated. Intensities are areas, averaged over directions and for a mole of the formula as it's written. A relative one has the largest as 100, and is null where symmetry forbids the line. Brackets give the direction of the field that is absorbed. Only the main shares of the kinetic energy are given.", "The remaining notes are on the crystal's structure and ground state.", "Pr is calculated as trivalent, with its 4f electrons held in the core, so their moment and levels are left out. Its PAW file is pslibrary's, regenerated with an added f projector that was set by agreement with VASP.", "Pr's filled 4f level can really lie above the anions' bands, and narrow the gap greatly.", "The gap in r²SCAN is typically 20 to 30% too narrow, by our tests."], "values": {"infrared_active_lines": 27, "strongest_line_cm-1": 331, "its_intensity_km_per_mol": 2314, "total_intensity_km_per_mol": 8069, "highest_polar_longitudinal_frequency_cm-1": 519, "lines": [{"frequency_cm-1": 47, "symmetry": "B1 (∥ a)", "relative_intensity": 5, "raman_active": true, "kinetic_energy": "Se 70%, Pr 26%"}, {"frequency_cm-1": 73, "symmetry": "B2 (∥ b)", "relative_intensity": 0, "raman_active": true, "kinetic_energy": "Se 80%, Pr 19%"}, {"frequency_cm-1": 91, "symmetry": "A1 (∥ c)", "relative_intensity": 0, "raman_active": true, "kinetic_energy": "Pr 64%, Se 30%"}, {"frequency_cm-1": 93, "symmetry": "B1 (∥ a)", "relative_intensity": 0, "raman_active": true, "kinetic_energy": "Pr 77%, Se 19%"}, {"frequency_cm-1": 98, "symmetry": "A2", "relative_intensity": null, "raman_active": true, "kinetic_energy": "Pr 74%, Se 24%"}, {"frequency_cm-1": 100, "symmetry": "B2 (∥ b)", "relative_intensity": 10, "raman_active": true, "kinetic_energy": "Se 60%, Pr 38%"}, {"frequency_cm-1": 115, "symmetry": "B1 (∥ a)", "relative_intensity": 13, "raman_active": true, "kinetic_energy": "Se 83%, Pr 17%"}, {"frequency_cm-1": 119, "symmetry": "B2 (∥ b)", "relative_intensity": 3, "raman_active": true, "kinetic_energy": "Pr 67%, Se 32%"}, {"frequency_cm-1": 126, "symmetry": "A1 (∥ c)", "relative_intensity": 7, "raman_active": true, "kinetic_energy": "Se 69%, Pr 31%"}, {"frequency_cm-1": 129, "symmetry": "B2 (∥ b)", "relative_intensity": 0, "raman_active": true, "kinetic_energy": "Pr 99%"}, {"frequency_cm-1": 132, "symmetry": "B1 (∥ a)", "relative_intensity": 0, "raman_active": true, "kinetic_energy": "Pr 88%"}, {"frequency_cm-1": 136, "symmetry": "A1 (∥ c)", "relative_intensity": 8, "raman_active": true, "kinetic_energy": "Se 69%, Pr 30%"}, {"frequency_cm-1": 136, "symmetry": "A2", "relative_intensity": null, "raman_active": true, "kinetic_energy": "Se 76%, Pr 24%"}, {"frequency_cm-1": 148, "symmetry": "B1 (∥ a)", "relative_intensity": 1, "raman_active": true, "kinetic_energy": "Se 79%, Pr 21%"}, {"frequency_cm-1": 188, "symmetry": "A1 (∥ c)", "relative_intensity": 0, "raman_active": true, "kinetic_energy": "Pr 96%"}, {"frequency_cm-1": 190, "symmetry": "B1 (∥ a)", "relative_intensity": 0, "raman_active": true, "kinetic_energy": "Pr 90%"}, {"frequency_cm-1": 195, "symmetry": "A1 (∥ c)", "relative_intensity": 0, "raman_active": true, "kinetic_energy": "Pr 99%"}, {"frequency_cm-1": 212, "symmetry": "A1 (∥ c)", "relative_intensity": 0, "raman_active": true, "kinetic_energy": "Se 98%", "motion": "stretches Se–Se"}, {"frequency_cm-1": 319, "symmetry": "B1 (∥ a)", "relative_intensity": 66, "raman_active": true, "kinetic_energy": "O 91%", "motion": "stretches Pr–O"}, {"frequency_cm-1": 329, "symmetry": "A1 (∥ c)", "relative_intensity": 2, "raman_active": true, "kinetic_energy": "O 98%", "motion": "stretches Pr–O"}, {"frequency_cm-1": 331, "symmetry": "B2 (∥ b)", "relative_intensity": 100, "raman_active": true, "kinetic_energy": "O 92%", "motion": "stretches Pr–O"}, {"frequency_cm-1": 346, "symmetry": "B1 (∥ a)", "relative_intensity": 44, "raman_active": true, "kinetic_energy": "O 95%", "motion": "stretches Pr–O"}, {"frequency_cm-1": 350, "symmetry": "A1 (∥ c)", "relative_intensity": 3, "raman_active": true, "kinetic_energy": "O 98%", "motion": "stretches Pr–O"}, {"frequency_cm-1": 388, "symmetry": "A2", "relative_intensity": null, "raman_active": true, "kinetic_energy": "O 98%", "motion": "stretches Pr–O"}, {"frequency_cm-1": 394, "symmetry": "B2 (∥ b)", "relative_intensity": 8, "raman_active": true, "kinetic_energy": "O 98%", "motion": "stretches Pr–O"}, {"frequency_cm-1": 431, "symmetry": "A1 (∥ c)", "relative_intensity": 73, "raman_active": true, "kinetic_energy": "O 93%", "motion": "stretches Pr–O"}, {"frequency_cm-1": 450, "symmetry": "B1 (∥ a)", "relative_intensity": 0, "raman_active": true, "kinetic_energy": "O 99%", "motion": "stretches Pr–O"}, {"frequency_cm-1": 467, "symmetry": "B2 (∥ b)", "relative_intensity": 4, "raman_active": true, "kinetic_energy": "O 98%", "motion": "stretches Pr–O"}, {"frequency_cm-1": 469, "symmetry": "B1 (∥ a)", "relative_intensity": 0, "raman_active": true, "kinetic_energy": "O 97%", "motion": "stretches Pr–O"}, {"frequency_cm-1": 499, "symmetry": "A1 (∥ c)", "relative_intensity": 0, "raman_active": true, "kinetic_energy": "O 97%", "motion": "stretches Pr–O"}]}, "structure": {"cell": {"a": 8.551, "b": 4.058, "c": 13.087}, "sites": [["Pr", "2a", 0, 0, 0], ["Pr", "2b", 0.5, 0, 0.0171], ["Pr", "4c", 0.2366, 0, 0.6838], ["O", "2a", 0, 0, 0.5878], ["O", "2b", 0.5, 0, 0.6154], ["O", "4c", 0.2438, 0, 0.0878], ["Se", "2a", 0, 0, 0.3116], ["Se", "4c", 0.3549, 0, 0.3556]], "relaxed_in": "r²SCAN", "starting_structure": "a measured one from the Crystallography Open Database"}, "ground_state": {"method": "r²SCAN", "program": "our DFT code", "energy_above_hull_meV_per_atom": 0, "magnetic_order_without_4f_moments": "none"}, "notes_on_the_results": {"notes": ["The Born charges, as means over directions and each element's atoms, are 4.11 for Pr, −2.85 for O and −1.68 for Se. A line's dipole needn't follow from the mean Born charges, since their principal values run from −5.55 to 0.80 for Se."]}, "run_times": {"this_property": ["Our DFT code, r²SCAN DFPT Γ-point phonons, permittivity and Born charges with their ground state (11 atoms, 80 k-points, 2,080-point k-mesh for the field's response in a reduced basis, 7,056-point k-mesh for the sum of the electric susceptibility): 14 min on 16 vCPUs (AMD EPYC)."]}}